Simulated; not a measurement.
{"formula": "AlPO4", "space_group": "P-1", "property": "relaxed structure and formation energy", "method": {"name": "r²SCAN", "program": "dft", "known_error": "On oxides and halides in our tests, it missed measured formation enthalpies by 0.07 eV per atom and volumes by 1% on average. Its competing phases and elements may have used any of our builds. Put on one zero, their energies agreed within 0.13 meV per atom in nine of ten, but about one magnetic run in fifty ended in another state."}, "notes": ["A learned potential took the relaxation's first steps, and DFT finished it. No distortion of lower symmetry was looked for, except any that an order of spins or orbitals brings, so the crystal may be unstable against one.", "The hull is built from a list of measured and predicted phases of these elements, in the same method. Most of those were relaxed by a learned potential and then loosely by DFT, which in a few left the potential's cell as it was.", "A label such as Al1 counts that element's sites, in the structure's order.", "The formation energy is relative to fcc Al, black P (measured enthalpies usually start from red P or else from white P, which lies higher) and O₂ molecules.", "The gap in r²SCAN is typically 20 to 30% too narrow, by our tests."], "structure": {"cell": {"a": 5.17, "b": 12.662, "c": 12.691, "alpha": 117.52, "beta": 91.52, "gamma": 92.26}, "sites": [["Al", "2i", 0.2061, 0.378, 0.3579], ["Al", "2i", 0.2078, 0.4206, 0.8426], ["Al", "2i", 0.2171, 0.8674, 0.0143], ["P", "2i", 0.2692, 0.478, 0.6324], ["P", "2i", 0.296, 0.662, 0.0778], ["P", "2i", 0.2958, 0.1447, 0.1295], ["O", "2i", 0.0886, 0.5814, 0.6782], ["O", "2i", 0.1028, 0.6324, 0.1506], ["O", "2i", 0.0983, 0.1611, 0.0469], ["O", "2i", 0.2012, 0.3933, 0.5013], ["O", "2i", 0.2395, 0.4074, 0.7016], ["O", "2i", 0.2527, 0.2309, 0.2588], ["O", "2i", 0.2574, 0.5711, 0.9459], ["O", "2i", 0.2573, 0.7862, 0.0916], ["O", "2i", 0.2675, 0.018, 0.1146], ["O", "2i", 0.4325, 0.83, 0.9009], ["O", "2i", 0.43, 0.3397, 0.8758], ["O", "2i", 0.4507, 0.4724, 0.3512]], "relaxed_in": "r²SCAN", "before_relaxation": {"source": "a calculated one from the Materials Project", "space_group": "P-1", "cell": {"a": 5.174, "b": 12.672, "c": 12.684, "alpha": 117.76, "beta": 91.7, "gamma": 92.15}, "sites": [["Al", "2i", 0.2061, 0.3768, 0.3575], ["Al", "2i", 0.2097, 0.4191, 0.8417], ["Al", "2i", 0.2175, 0.8661, 0.0118], ["P", "2i", 0.2734, 0.4816, 0.6346], ["P", "2i", 0.2931, 0.6632, 0.0801], ["P", "2i", 0.2947, 0.1444, 0.1307], ["O", "2i", 0.092, 0.5844, 0.6771], ["O", "2i", 0.0963, 0.6382, 0.1536], ["O", "2i", 0.0969, 0.164, 0.0506], ["O", "2i", 0.2144, 0.3971, 0.5026], ["O", "2i", 0.2357, 0.4112, 0.7028], ["O", "2i", 0.2536, 0.2287, 0.2608], ["O", "2i", 0.2571, 0.5681, 0.9494], ["O", "2i", 0.2585, 0.7851, 0.0886], ["O", "2i", 0.264, 0.017, 0.1123], ["O", "2i", 0.4347, 0.8305, 0.8995], ["O", "2i", 0.4363, 0.3371, 0.8702], ["O", "2i", 0.4472, 0.4682, 0.3441]]}}, "values": {"formation_energy_eV_per_atom": -2.842, "energy_above_hull_meV_per_atom": 18, "cohesive_energy_eV_per_atom": 5.9, "band_gap_eV": 6.49, "gap_is_direct": true, "least_direct_gap_eV": 6.49, "density_g_per_cm3": 1.65, "volume_Å3_per_atom": 20.43, "magnetic_order": "none", "dimensions_of_bonding": 3, "is_polar": false, "nearest_neighbours_Å": {"P–O": 1.52, "Al–O": 1.73}, "neighbours": {"Al1, Al2 and Al3": "4 O at 1.73 to 1.75 Å [AlO₄ tetrahedron]", "P1, P2 and P3": "4 O at 1.52 to 1.53 Å", "O1, O2, O3, O4, O5, O6, O7, O8, O9, O10, O11 and O12": "1 P at 1.52 to 1.53 Å and 1 Al at 1.73 to 1.75 Å (P–O–Al 141 to 154°)"}, "lowest_mixture_of_other_formulas": [{"formula": "AlP3O9", "space_group": "P2_1/c", "share_of_atoms": 0.542, "formation_energy_eV_per_atom": -2.554, "structure_is_from": "the Materials Project"}, {"formula": "Al3O3(PO4)", "space_group": "R3m", "share_of_atoms": 0.458, "formation_energy_eV_per_atom": -3.046, "structure_is_by_analogy": true}], "energy_above_that_mixture_meV_per_atom": -62}, "measured": ["Measured on AlPO4 (trigonal, P3121): density 2.566 g/cm³ (293 K).", "Measured on AlPO4 (phase not stated): density 2.59 g/cm³ (298 K, hexagonal).", "Measured on AlPO4 (berlinite (α-quartz type), P3121): density 2.618 g/cm³ (298 K, X-ray diffraction).", "Measured on AlPO4 (P3221): formation enthalpy -1734 kJ/mol (298.15 K, HF solution calorimetry of Juza et al.).", "Measured on AlPO4 (phase not stated): formation enthalpy -2.9949 eV/atom (single crystal, 298 K).", "Measured on AlPO4 (hexagonal, P3121): formation enthalpy -1733 kJ/mol, or -2.9936 eV/atom (298 K).", "Measured on AlPO4 (phase not stated): optical gap 8.1 eV.", "Measured on AlPO4 (P3121): volume 12.89 Å³/atom (diffraction).", "Measured on AlPO4 (P3221): volume 12.88 Å³/atom (298 K, diffraction)."], "notes_on_the_results": {"notes": ["Through its 4 O, each Al shares corners with 4 P. Through its 4 O, each P shares corners with 4 Al.", "The crystal lies 18 meV per atom above another structure of this formula, a measured one (COD 9010367) in space group P3_121. That structure has a formation energy of −2.860 eV per atom and 12.9 Å³ per atom, and is listed with 18 atoms in its primitive cell. On its own mesh of k-points, that structure's gap is 6.5 eV in r²SCAN.", "No moments survive from a start with parallel spins.", "The band gap is direct, at Γ."]}, "run_times": {"relaxation_and_ground_state": ["The learned potential PET-MAD, first guess at the structure, which DFT may not use (36 atoms): 22 s on 4 vCPUs (AMD EPYC).", "r²SCAN single point, 2 runs (36 atoms): 21 s (63 k-points) and 23 s (16 k-points, spin-polarised) on 16 vCPUs (Intel Xeon).", "r²SCAN relaxation (36 atoms, 16 k-points, 5 steps): 11 s on 16 vCPUs (AMD EPYC).", "r²SCAN single point with band energies, 2 runs (36 atoms, 16 k-points): 7 s (bands at 7 k-points) and 32 s (bands at 85 k-points) on 16 vCPUs (AMD EPYC).", "Together these used 27 vCPU-minutes."]}}